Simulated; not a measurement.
{"formula": "Rh", "space_group": "Fm-3m", "property": "the elastic constants, and the bulk, shear and Young's moduli", "method": {"name": "small strains, starting from the crystal as relaxed in optB88-vdW", "program": "VASP 6.6.1", "run_in": "optB88-vdW", "as_run": ["VASP strained the relaxed crystal, in optB88-vdW."], "in_general": "The cell is strained slightly along each independent direction, its atoms are relaxed, and the elastic constants are read from the stresses, in the ground state's own method and magnetic order. The moduli are Hill's means for a dense polycrystal at 0 K. They say how a perfect crystal gives at first, and nothing of when it yields or breaks. Our DFT code, VASP or ABINIT gives the forces and stresses, and our own scripts fit the constants to them. Outside our DFT code they also relax the atoms, and they correct VASP's stress for its cutoff."}, "notes": ["VASP strained the relaxed crystal, in optB88-vdW."], "structure": {"cell": {"a": 3.833}, "sites": [["Rh", "4a", 0, 0, 0]], "relaxed_in": "optB88-vdW", "starting_structure": "a measured one from the Crystallography Open Database"}, "values": {"bulk_modulus_in_GPa": 259, "shear_modulus_in_GPa": 148, "Young's_modulus_in_GPa": 373}, "notes_on_the_results": {"notes": ["Elastic constants in GPa (atoms relaxed under strains of about 2%): C₁₁ = 408, C₁₂ = 184, C₄₄ = 178.", "A polycrystal, by Hill's mean: bulk modulus 259 GPa, shear modulus 148 GPa, Young's modulus 373 GPa, Poisson's ratio 0.26."]}, "run_times": {"this_calculation": ["The learned potential PET-OMat, finite-difference Hessian to precondition DFT's relaxation, 2 runs (1 atom): 1 s each on 4 vCPUs (Intel Xeon).", "VASP, optB88-vdW relaxation in a fixed cell for the elastic constants, 2 runs (1 atom, 30×30×30 k-mesh, 1 step): 92 to 96 s each on 16 vCPUs (Intel Xeon).", "Together these used 50 vCPU-minutes."]}}